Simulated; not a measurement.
{"formula": "Li2Ag2TiS4", "space_group": "I-42m", "property": "effective masses", "method": {"name": "r²SCAN without spin–orbit coupling or phonons, as the bare bands' conductivity masses, averaged over each edge's carriers at 300 K", "program": "The DFT code and BoltzTraP2 26.3.1", "known_error": "In our tests against HSE06 with spin–orbit coupling, r²SCAN's mean masses were 8% off for the electrons of 12 semiconductors and 13% off for the holes of nine, which were mostly too light."}, "notes": ["A carrier's mass is the harmonic mean over directions.", "The distance to the next band is the least at one k-point, among the states within 0.1 eV of the edge.", "Values are capped at 50 mₑ. A heavier mass is only rough, and the interpolation's noise can make it far too light.", "Coordinates of k are in the reciprocal axes of the conventional cell.", "The remaining notes are on the crystal's structure and ground state.", "r²SCAN puts Cu's and Ag's filled d levels too high, so such a compound's gap is typically 0.6 to 1.1 eV too narrow, and can close."], "caution": "Some of these results are doubtful; see the notes after them.", "values": {"electron_mass_mₑ": 2.3, "electron_masses_by_direction_mₑ": {"in the ab plane": 1.6, "along c": 12}, "electron_density_of_states_mass_mₑ": 3.4, "effective_density_of_conduction_states_at_300_K_per_cm3": 1.5e+20, "conduction_bottom_at": "zone-boundary point k = (0, 0, 1)", "distance_to_the_next_conduction_band_eV": 0.1, "hole_mass_mₑ": 0.93, "hole_masses_by_direction_mₑ": {"in the ab plane": 0.62, "along c": "over 50"}, "hole_density_of_states_mass_mₑ": 2.8, "effective_density_of_valence_states_at_300_K_per_cm3": 1.2e+20, "valence_top_at": "zone-boundary point k = (0.5, 0.5, 0)", "distance_to_the_next_valence_band_eV": 0.55}, "structure": {"cell": {"a": 5.935, "c": 10.766}, "sites": [["Li", "4e", 0, 0, 0.2894], ["Ag", "4c", 0, 0.5, 0], ["Ti", "2a", 0, 0, 0], ["S", "8i", 0.2157, 0.2157, 0.1304]], "relaxed_in": "r²SCAN", "starting_structure": "a calculated one, made by putting other elements into a structure from the Materials Project or the Crystallography Open Database and relaxing it with the learned potential PET-OMat"}, "ground_state": {"method": "r²SCAN", "program": "dft", "energy_above_hull_meV_per_atom": 8, "magnetic_order": "none"}, "notes_on_the_results": {"notes": ["Holes, whose edge lies at the zone-boundary point k = (0.5, 0.5, 0): 0.62 mₑ in the ab plane and 180 along c, with a harmonic mean of 0.93. Their density-of-states mass, with all bands and valleys, is 2.77 mₑ. At the edge's own wavevector, the next band lies 0.61 eV lower. Among the states within 0.1 eV of the edge, that vertical distance falls to about 0.55 eV.", "HSE06 puts the conduction bottom at Γ, so the electrons' masses may differ from these."]}, "run_times": {"this_property": ["r²SCAN single point with band energies, 3 runs (9 atoms, 75 k-points): from 4 s (bands at 1 k-point) to 19 s (bands at 38 k-points) on 4 vCPUs, summing to 30 s.", "r²SCAN single point with band energies, 4 runs (9 atoms, 75 k-points): from 10 s (bands at 179 k-points) to 21 s (bands at 320 k-points) on 16 vCPUs (Intel Xeon), summing to 59 s.", "BoltzTraP2, band interpolation and Boltzmann transport (9 atoms, 5 bands, 450 irreducible k-points): 12 s on 4 vCPUs (AMD EPYC).", "Together these used 19 vCPU-minutes."]}}